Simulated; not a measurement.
{"series": "on several surfaces: B(OEt)₃ binds at X–H and loses OEt as EtOH", "what_changes": "the surface", "about": "These values are gathered from the members' own records, and the series may have further members that aren't given here. A pair of members is compared in the methods that have both. The methods disagree on it if two put it in opposite orders, each by more than any stated margin, and it's otherwise too close to tell if one is within that margin. Signs are counted likewise. A percentage is null where the mean size is within the margin. Agreement between methods doesn't show that they're right.", "quantities": [{"quantity": "the barrier from the lowest earlier minimum on the surface to the saddle, in eV", "methods_and_checks": [{"for": ["Si(100)-(2×1), with one H on each dimer atom"], "about": "Plane-wave PAW DFT on slabs in VASP 6.6.1, with no zero-point terms. A learned potential proposed the structures, r²SCAN+rVV10 converged them, and any other method is a single point on those. This sort of step hasn't been checked against measurements. Where 17 of our saddles' energies from the gas were set against experiments, mostly for small molecules on silicon and metals, r²SCAN+rVV10 was off by 0.38 eV on average (70% of their mean size), and too low in 16. On the same structures the error was 0.30 eV (55%) in rev-vdW-DF2, 0.28 eV (51%) in RPBE. These checks, and any counts of repeated searches, are from calculations in our DFT code, another code. On our DFT code's structures for 81 cases, VASP's barriers and energies differed from that code's by a mean 0.016 eV in r²SCAN+rVV10 (1.4% of their mean size), by 0.009 eV or less in HSE06-D3(BJ) and RPBE (under 1%), and by 0.031 eV in rev-vdW-DF2 (3%). In the 38 quickest of 64 cases that were repeated whole, r²SCAN+rVV10's values differed by a median 0.013 eV (1%). But three of those searches ended with another path or site, and had values up to fourfold, or 1.5 eV, apart. RPBE has no dispersion term, so can put a state that dispersion binds, as it does a large adsorbed molecule, far too high. The methods' agreement is therefore also counted without it. A value “on a cluster” is a hybrid's on the slab, corrected to the named method on a cluster that is cut from it, and so isn't independent of that hybrid's."}, {"for": ["hydroxylated α-Al₂O₃(0001), with 15.3 bridging OH per nm²"], "about": "Plane-wave PAW DFT on slabs in VASP 6.6.1, with no zero-point terms. A learned potential proposed the structures, r²SCAN+rVV10 converged them, and any other method is a single point on those. This sort of step missed our check against measurements. Against 4 measured apparent activation energies, of silanes with silica's OH and of water with Al–CH₃, with zero-point terms added, r²SCAN+rVV10 was off by 0.27 eV on average (31% of their mean size), and too low in 2. On the same structures the error was 0.26 eV (30%) in HSE06-D3(BJ), 0.28 eV (33%) in rev-vdW-DF2, 0.48 eV (56%) in RPBE. Of 5 differences over 0.3 eV between those cases, r²SCAN+rVV10 had the right sign in 3, and was off by 0.45 eV (55%) on average. One reference was measured in supercritical CO₂, and one is our slope through two measured rates. No barrier of a metal precursor, or on a nitride, was checked. As a rough test of energies, one molecule's ligand exchanges in r²SCAN+rVV10 released this share of a whole cycle's measured heat, which includes the film's condensation: 72% for Al₂O₃. These checks, and any counts of repeated searches, are from calculations in our DFT code, another code. On our DFT code's structures for 81 cases, VASP's barriers and energies differed from that code's by a mean 0.016 eV in r²SCAN+rVV10 (1.4% of their mean size), by 0.009 eV or less in HSE06-D3(BJ) and RPBE (under 1%), and by 0.031 eV in rev-vdW-DF2 (3%). In the 38 quickest of 64 cases that were repeated whole, r²SCAN+rVV10's values differed by a median 0.013 eV (1%). But three of those searches ended with another path or site, and had values up to fourfold, or 1.5 eV, apart. RPBE has no dispersion term, so can put a state that dispersion binds, as it does a large adsorbed molecule, far too high. The methods' agreement is therefore also counted without it."}, {"for": ["β-Si₃N₄(0001) with 6.0 NH₂ and 6.0 NH per nm²"], "about": "Plane-wave PAW DFT on slabs in VASP 6.6.1, with no zero-point terms. A learned potential proposed the structures, r²SCAN+rVV10 converged them, and any other method is a single point on those. This sort of step missed our check against measurements. Against 4 measured apparent activation energies, of silanes with silica's OH and of water with Al–CH₃, with zero-point terms added, r²SCAN+rVV10 was off by 0.27 eV on average (31% of their mean size), and too low in 2. On the same structures the error was 0.26 eV (30%) in HSE06-D3(BJ), 0.28 eV (33%) in rev-vdW-DF2, 0.48 eV (56%) in RPBE. Of 5 differences over 0.3 eV between those cases, r²SCAN+rVV10 had the right sign in 3, and was off by 0.45 eV (55%) on average. One reference was measured in supercritical CO₂, and one is our slope through two measured rates. No barrier of a metal precursor, or on a nitride, was checked. As a rough test of energies, one molecule's ligand exchanges in r²SCAN+rVV10 released this share of a whole cycle's measured heat, which includes the film's condensation: 72% for Al₂O₃. These checks, and any counts of repeated searches, are from calculations in our DFT code, another code. On our DFT code's structures for 81 cases, VASP's barriers and energies differed from that code's by a mean 0.016 eV in r²SCAN+rVV10 (1.4% of their mean size), by 0.009 eV or less in HSE06-D3(BJ) and RPBE (under 1%), and by 0.031 eV in rev-vdW-DF2 (3%). In the 38 quickest of 64 cases that were repeated whole, r²SCAN+rVV10's values differed by a median 0.013 eV (1%). But three of those searches ended with another path or site, and had values up to fourfold, or 1.5 eV, apart. RPBE has no dispersion term, so can put a state that dispersion binds, as it does a large adsorbed molecule, far too high. The methods' agreement is therefore also counted without it. A value “on a cluster” is a hybrid's on the slab, corrected to the named method on a cluster that is cut from it, and so isn't independent of that hybrid's."}], "members": [{"member": "Si(100)-(2×1), with one H on each dimer atom", "r²SCAN+rVV10": 1.93, "HSE06-D3(BJ)": 1.85, "rev-vdW-DF2": 1.85, "RPBE": 2.13, "ωB97M-V on a cluster": 2.05}, {"member": "hydroxylated α-Al₂O₃(0001), with 15.3 bridging OH per nm²", "r²SCAN+rVV10": 0.59, "HSE06-D3(BJ)": 0.59, "rev-vdW-DF2": 0.46, "RPBE": 0.99}, {"member": "β-Si₃N₄(0001) with 6.0 NH₂ and 6.0 NH per nm²", "r²SCAN+rVV10": 1.29, "HSE06-D3(BJ)": 1.31, "rev-vdW-DF2": 1.23, "RPBE": 1.58, "ωB97M-V on a cluster": 1.39}], "agreement": {"margin": 0.03, "all methods but RPBE and ωB97M-V on a cluster": {"on_each_member's_sign": {"agree": 3, "disagree": 0}, "on_each_pair's_order": {"agree": 3, "disagree": 0}}, "all methods": {"on_each_member's_sign": {"agree": 3, "disagree": 0}, "on_each_pair's_order": {"agree": 3, "disagree": 0}}, "HSE06-D3(BJ) against r²SCAN+rVV10": {"on_each_member's_sign": {"agree": 3, "disagree": 0}, "on_each_pair's_order": {"agree": 3, "disagree": 0}, "mean_difference": -0.02, "mean_absolute_difference_as_percent_of_the_mean_size": 2.6, "mean_absolute_difference_in_changes_between_members_as_percent_of_their_mean_size": 7.5}, "rev-vdW-DF2 against r²SCAN+rVV10": {"on_each_member's_sign": {"agree": 3, "disagree": 0}, "on_each_pair's_order": {"agree": 3, "disagree": 0}, "mean_difference": -0.09, "mean_absolute_difference_as_percent_of_the_mean_size": 7.1, "mean_absolute_difference_in_changes_between_members_as_percent_of_their_mean_size": 5.2}, "RPBE against r²SCAN+rVV10": {"on_each_member's_sign": {"agree": 3, "disagree": 0}, "on_each_pair's_order": {"agree": 3, "disagree": 0}, "mean_difference": 0.297, "mean_absolute_difference_as_percent_of_the_mean_size": 23.4, "mean_absolute_difference_in_changes_between_members_as_percent_of_their_mean_size": 14.9}, "ωB97M-V on a cluster against r²SCAN+rVV10": {"on_each_member's_sign": {"agree": 2, "disagree": 0}, "on_each_pair's_order": {"agree": 1, "disagree": 0}, "mean_difference": 0.11, "mean_absolute_difference_as_percent_of_the_mean_size": 6.8, "mean_absolute_difference_in_changes_between_members_as_percent_of_their_mean_size": 3.1}}}, {"quantity": "the largest rise on the whole way from the reactants to the products, any desorption included, in eV", "methods_and_checks": [{"for": ["Si(100)-(2×1), with one H on each dimer atom"], "about": "Plane-wave PAW DFT on slabs in VASP 6.6.1, with no zero-point terms. A learned potential proposed the structures, r²SCAN+rVV10 converged them, and any other method is a single point on those. This sort of step hasn't been checked against measurements. Where 17 of our saddles' energies from the gas were set against experiments, mostly for small molecules on silicon and metals, r²SCAN+rVV10 was off by 0.38 eV on average (70% of their mean size), and too low in 16. On the same structures the error was 0.30 eV (55%) in rev-vdW-DF2, 0.28 eV (51%) in RPBE. These checks, and any counts of repeated searches, are from calculations in our DFT code, another code. On our DFT code's structures for 81 cases, VASP's barriers and energies differed from that code's by a mean 0.016 eV in r²SCAN+rVV10 (1.4% of their mean size), by 0.009 eV or less in HSE06-D3(BJ) and RPBE (under 1%), and by 0.031 eV in rev-vdW-DF2 (3%). In the 38 quickest of 64 cases that were repeated whole, r²SCAN+rVV10's values differed by a median 0.013 eV (1%). But three of those searches ended with another path or site, and had values up to fourfold, or 1.5 eV, apart. RPBE has no dispersion term, so can put a state that dispersion binds, as it does a large adsorbed molecule, far too high. The methods' agreement is therefore also counted without it. A value “on a cluster” is a hybrid's on the slab, corrected to the named method on a cluster that is cut from it, and so isn't independent of that hybrid's."}, {"for": ["hydroxylated α-Al₂O₃(0001), with 15.3 bridging OH per nm²"], "about": "Plane-wave PAW DFT on slabs in VASP 6.6.1, with no zero-point terms. A learned potential proposed the structures, r²SCAN+rVV10 converged them, and any other method is a single point on those. This sort of step missed our check against measurements. Against 4 measured apparent activation energies, of silanes with silica's OH and of water with Al–CH₃, with zero-point terms added, r²SCAN+rVV10 was off by 0.27 eV on average (31% of their mean size), and too low in 2. On the same structures the error was 0.26 eV (30%) in HSE06-D3(BJ), 0.28 eV (33%) in rev-vdW-DF2, 0.48 eV (56%) in RPBE. Of 5 differences over 0.3 eV between those cases, r²SCAN+rVV10 had the right sign in 3, and was off by 0.45 eV (55%) on average. One reference was measured in supercritical CO₂, and one is our slope through two measured rates. No barrier of a metal precursor, or on a nitride, was checked. As a rough test of energies, one molecule's ligand exchanges in r²SCAN+rVV10 released this share of a whole cycle's measured heat, which includes the film's condensation: 72% for Al₂O₃. These checks, and any counts of repeated searches, are from calculations in our DFT code, another code. On our DFT code's structures for 81 cases, VASP's barriers and energies differed from that code's by a mean 0.016 eV in r²SCAN+rVV10 (1.4% of their mean size), by 0.009 eV or less in HSE06-D3(BJ) and RPBE (under 1%), and by 0.031 eV in rev-vdW-DF2 (3%). In the 38 quickest of 64 cases that were repeated whole, r²SCAN+rVV10's values differed by a median 0.013 eV (1%). But three of those searches ended with another path or site, and had values up to fourfold, or 1.5 eV, apart. RPBE has no dispersion term, so can put a state that dispersion binds, as it does a large adsorbed molecule, far too high. The methods' agreement is therefore also counted without it."}, {"for": ["β-Si₃N₄(0001) with 6.0 NH₂ and 6.0 NH per nm²"], "about": "Plane-wave PAW DFT on slabs in VASP 6.6.1, with no zero-point terms. A learned potential proposed the structures, r²SCAN+rVV10 converged them, and any other method is a single point on those. This sort of step missed our check against measurements. Against 4 measured apparent activation energies, of silanes with silica's OH and of water with Al–CH₃, with zero-point terms added, r²SCAN+rVV10 was off by 0.27 eV on average (31% of their mean size), and too low in 2. On the same structures the error was 0.26 eV (30%) in HSE06-D3(BJ), 0.28 eV (33%) in rev-vdW-DF2, 0.48 eV (56%) in RPBE. Of 5 differences over 0.3 eV between those cases, r²SCAN+rVV10 had the right sign in 3, and was off by 0.45 eV (55%) on average. One reference was measured in supercritical CO₂, and one is our slope through two measured rates. No barrier of a metal precursor, or on a nitride, was checked. As a rough test of energies, one molecule's ligand exchanges in r²SCAN+rVV10 released this share of a whole cycle's measured heat, which includes the film's condensation: 72% for Al₂O₃. These checks, and any counts of repeated searches, are from calculations in our DFT code, another code. On our DFT code's structures for 81 cases, VASP's barriers and energies differed from that code's by a mean 0.016 eV in r²SCAN+rVV10 (1.4% of their mean size), by 0.009 eV or less in HSE06-D3(BJ) and RPBE (under 1%), and by 0.031 eV in rev-vdW-DF2 (3%). In the 38 quickest of 64 cases that were repeated whole, r²SCAN+rVV10's values differed by a median 0.013 eV (1%). But three of those searches ended with another path or site, and had values up to fourfold, or 1.5 eV, apart. RPBE has no dispersion term, so can put a state that dispersion binds, as it does a large adsorbed molecule, far too high. The methods' agreement is therefore also counted without it. A value “on a cluster” is a hybrid's on the slab, corrected to the named method on a cluster that is cut from it, and so isn't independent of that hybrid's."}], "members": [{"member": "Si(100)-(2×1), with one H on each dimer atom", "r²SCAN+rVV10": 1.93, "HSE06-D3(BJ)": 1.85, "rev-vdW-DF2": 1.85, "RPBE": 2.51, "ωB97M-V on a cluster": 2.05}, {"member": "hydroxylated α-Al₂O₃(0001), with 15.3 bridging OH per nm²", "r²SCAN+rVV10": 0.85, "HSE06-D3(BJ)": 0.81, "rev-vdW-DF2": 0.79, "RPBE": 1.4}, {"member": "β-Si₃N₄(0001) with 6.0 NH₂ and 6.0 NH per nm²", "r²SCAN+rVV10": 1.29, "HSE06-D3(BJ)": 1.31, "rev-vdW-DF2": 1.23, "RPBE": 1.99, "ωB97M-V on a cluster": 1.39}], "agreement": {"margin": 0.03, "all methods but RPBE and ωB97M-V on a cluster": {"on_each_member's_sign": {"agree": 3, "disagree": 0}, "on_each_pair's_order": {"agree": 3, "disagree": 0}}, "all methods": {"on_each_member's_sign": {"agree": 3, "disagree": 0}, "on_each_pair's_order": {"agree": 3, "disagree": 0}}, "HSE06-D3(BJ) against r²SCAN+rVV10": {"on_each_member's_sign": {"agree": 3, "disagree": 0}, "on_each_pair's_order": {"agree": 3, "disagree": 0}, "mean_difference": -0.0333, "mean_absolute_difference_as_percent_of_the_mean_size": 3.4, "mean_absolute_difference_in_changes_between_members_as_percent_of_their_mean_size": 9.3}, "rev-vdW-DF2 against r²SCAN+rVV10": {"on_each_member's_sign": {"agree": 3, "disagree": 0}, "on_each_pair's_order": {"agree": 3, "disagree": 0}, "mean_difference": -0.0667, "mean_absolute_difference_as_percent_of_the_mean_size": 4.9, "mean_absolute_difference_in_changes_between_members_as_percent_of_their_mean_size": 1.9}, "RPBE against r²SCAN+rVV10": {"on_each_member's_sign": {"agree": 3, "disagree": 0}, "on_each_pair's_order": {"agree": 3, "disagree": 0}, "mean_difference": 0.61, "mean_absolute_difference_as_percent_of_the_mean_size": 45.0, "mean_absolute_difference_in_changes_between_members_as_percent_of_their_mean_size": 13.9}, "ωB97M-V on a cluster against r²SCAN+rVV10": {"on_each_member's_sign": {"agree": 2, "disagree": 0}, "on_each_pair's_order": {"agree": 1, "disagree": 0}, "mean_difference": 0.11, "mean_absolute_difference_as_percent_of_the_mean_size": 6.8, "mean_absolute_difference_in_changes_between_members_as_percent_of_their_mean_size": 3.1}}}, {"quantity": "the saddle's energy from the gas, in eV", "methods_and_checks": [{"for": ["Si(100)-(2×1), with one H on each dimer atom"], "about": "Plane-wave PAW DFT on slabs in VASP 6.6.1, with no zero-point terms. A learned potential proposed the structures, r²SCAN+rVV10 converged them, and any other method is a single point on those. This sort of step hasn't been checked against measurements. Where 17 of our saddles' energies from the gas were set against experiments, mostly for small molecules on silicon and metals, r²SCAN+rVV10 was off by 0.38 eV on average (70% of their mean size), and too low in 16. On the same structures the error was 0.30 eV (55%) in rev-vdW-DF2, 0.28 eV (51%) in RPBE. These checks, and any counts of repeated searches, are from calculations in our DFT code, another code. On our DFT code's structures for 81 cases, VASP's barriers and energies differed from that code's by a mean 0.016 eV in r²SCAN+rVV10 (1.4% of their mean size), by 0.009 eV or less in HSE06-D3(BJ) and RPBE (under 1%), and by 0.031 eV in rev-vdW-DF2 (3%). In the 38 quickest of 64 cases that were repeated whole, r²SCAN+rVV10's values differed by a median 0.013 eV (1%). But three of those searches ended with another path or site, and had values up to fourfold, or 1.5 eV, apart. RPBE has no dispersion term, so can put a state that dispersion binds, as it does a large adsorbed molecule, far too high. The methods' agreement is therefore also counted without it. A value “on a cluster” is a hybrid's on the slab, corrected to the named method on a cluster that is cut from it, and so isn't independent of that hybrid's."}, {"for": ["hydroxylated α-Al₂O₃(0001), with 15.3 bridging OH per nm²"], "about": "Plane-wave PAW DFT on slabs in VASP 6.6.1, with no zero-point terms. A learned potential proposed the structures, r²SCAN+rVV10 converged them, and any other method is a single point on those. This sort of step missed our check against measurements. Against 4 measured apparent activation energies, of silanes with silica's OH and of water with Al–CH₃, with zero-point terms added, r²SCAN+rVV10 was off by 0.27 eV on average (31% of their mean size), and too low in 2. On the same structures the error was 0.26 eV (30%) in HSE06-D3(BJ), 0.28 eV (33%) in rev-vdW-DF2, 0.48 eV (56%) in RPBE. Of 5 differences over 0.3 eV between those cases, r²SCAN+rVV10 had the right sign in 3, and was off by 0.45 eV (55%) on average. One reference was measured in supercritical CO₂, and one is our slope through two measured rates. No barrier of a metal precursor, or on a nitride, was checked. As a rough test of energies, one molecule's ligand exchanges in r²SCAN+rVV10 released this share of a whole cycle's measured heat, which includes the film's condensation: 72% for Al₂O₃. These checks, and any counts of repeated searches, are from calculations in our DFT code, another code. On our DFT code's structures for 81 cases, VASP's barriers and energies differed from that code's by a mean 0.016 eV in r²SCAN+rVV10 (1.4% of their mean size), by 0.009 eV or less in HSE06-D3(BJ) and RPBE (under 1%), and by 0.031 eV in rev-vdW-DF2 (3%). In the 38 quickest of 64 cases that were repeated whole, r²SCAN+rVV10's values differed by a median 0.013 eV (1%). But three of those searches ended with another path or site, and had values up to fourfold, or 1.5 eV, apart. RPBE has no dispersion term, so can put a state that dispersion binds, as it does a large adsorbed molecule, far too high. The methods' agreement is therefore also counted without it."}, {"for": ["β-Si₃N₄(0001) with 6.0 NH₂ and 6.0 NH per nm²"], "about": "Plane-wave PAW DFT on slabs in VASP 6.6.1, with no zero-point terms. A learned potential proposed the structures, r²SCAN+rVV10 converged them, and any other method is a single point on those. This sort of step missed our check against measurements. Against 4 measured apparent activation energies, of silanes with silica's OH and of water with Al–CH₃, with zero-point terms added, r²SCAN+rVV10 was off by 0.27 eV on average (31% of their mean size), and too low in 2. On the same structures the error was 0.26 eV (30%) in HSE06-D3(BJ), 0.28 eV (33%) in rev-vdW-DF2, 0.48 eV (56%) in RPBE. Of 5 differences over 0.3 eV between those cases, r²SCAN+rVV10 had the right sign in 3, and was off by 0.45 eV (55%) on average. One reference was measured in supercritical CO₂, and one is our slope through two measured rates. No barrier of a metal precursor, or on a nitride, was checked. As a rough test of energies, one molecule's ligand exchanges in r²SCAN+rVV10 released this share of a whole cycle's measured heat, which includes the film's condensation: 72% for Al₂O₃. These checks, and any counts of repeated searches, are from calculations in our DFT code, another code. On our DFT code's structures for 81 cases, VASP's barriers and energies differed from that code's by a mean 0.016 eV in r²SCAN+rVV10 (1.4% of their mean size), by 0.009 eV or less in HSE06-D3(BJ) and RPBE (under 1%), and by 0.031 eV in rev-vdW-DF2 (3%). In the 38 quickest of 64 cases that were repeated whole, r²SCAN+rVV10's values differed by a median 0.013 eV (1%). But three of those searches ended with another path or site, and had values up to fourfold, or 1.5 eV, apart. RPBE has no dispersion term, so can put a state that dispersion binds, as it does a large adsorbed molecule, far too high. The methods' agreement is therefore also counted without it. A value “on a cluster” is a hybrid's on the slab, corrected to the named method on a cluster that is cut from it, and so isn't independent of that hybrid's."}], "members": [{"member": "Si(100)-(2×1), with one H on each dimer atom", "r²SCAN+rVV10": 1.41, "HSE06-D3(BJ)": 1.23, "rev-vdW-DF2": 1.29, "RPBE": 2.51, "ωB97M-V on a cluster": 1.45}, {"member": "hydroxylated α-Al₂O₃(0001), with 15.3 bridging OH per nm²", "r²SCAN+rVV10": -0.45, "HSE06-D3(BJ)": -0.46, "rev-vdW-DF2": -0.47, "RPBE": 1.4}, {"member": "β-Si₃N₄(0001) with 6.0 NH₂ and 6.0 NH per nm²", "r²SCAN+rVV10": 0.51, "HSE06-D3(BJ)": 0.53, "rev-vdW-DF2": 0.55, "RPBE": 1.99, "ωB97M-V on a cluster": 0.63}], "agreement": {"margin": 0.03, "all methods but RPBE and ωB97M-V on a cluster": {"on_each_member's_sign": {"agree": 3, "disagree": 0}, "on_each_pair's_order": {"agree": 3, "disagree": 0}}, "all methods": {"on_each_member's_sign": {"agree": 2, "disagree": 1}, "on_each_pair's_order": {"agree": 3, "disagree": 0}}, "HSE06-D3(BJ) against r²SCAN+rVV10": {"on_each_member's_sign": {"agree": 3, "disagree": 0}, "on_each_pair's_order": {"agree": 3, "disagree": 0}, "mean_difference": -0.0567, "mean_absolute_difference_as_percent_of_the_mean_size": 8.9, "mean_absolute_difference_in_changes_between_members_as_percent_of_their_mean_size": 10.8}, "rev-vdW-DF2 against r²SCAN+rVV10": {"on_each_member's_sign": {"agree": 3, "disagree": 0}, "on_each_pair's_order": {"agree": 3, "disagree": 0}, "mean_difference": -0.0333, "mean_absolute_difference_as_percent_of_the_mean_size": 7.6, "mean_absolute_difference_in_changes_between_members_as_percent_of_their_mean_size": 8.6}, "RPBE against r²SCAN+rVV10": {"on_each_member's_sign": {"agree": 2, "disagree": 1}, "on_each_pair's_order": {"agree": 3, "disagree": 0}, "mean_difference": 1.48, "mean_absolute_difference_as_percent_of_the_mean_size": 186.9, "mean_absolute_difference_in_changes_between_members_as_percent_of_their_mean_size": 40.3}, "ωB97M-V on a cluster against r²SCAN+rVV10": {"on_each_member's_sign": {"agree": 2, "disagree": 0}, "on_each_pair's_order": {"agree": 1, "disagree": 0}, "mean_difference": 0.08, "mean_absolute_difference_as_percent_of_the_mean_size": 8.3, "mean_absolute_difference_in_changes_between_members_as_percent_of_their_mean_size": 8.9}}}, {"quantity": "the adsorption energy, in eV", "methods_and_checks": [{"for": ["Si(100)-(2×1), with one H on each dimer atom"], "about": "Plane-wave PAW DFT on slabs in VASP 6.6.1, with no zero-point terms. A learned potential proposed the structures, r²SCAN+rVV10 converged them, and any other method is a single point on those. This sort of step hasn't been checked against measurements. Where 17 of our saddles' energies from the gas were set against experiments, mostly for small molecules on silicon and metals, r²SCAN+rVV10 was off by 0.38 eV on average (70% of their mean size), and too low in 16. On the same structures the error was 0.30 eV (55%) in rev-vdW-DF2, 0.28 eV (51%) in RPBE. These checks, and any counts of repeated searches, are from calculations in our DFT code, another code. On our DFT code's structures for 81 cases, VASP's barriers and energies differed from that code's by a mean 0.016 eV in r²SCAN+rVV10 (1.4% of their mean size), by 0.009 eV or less in HSE06-D3(BJ) and RPBE (under 1%), and by 0.031 eV in rev-vdW-DF2 (3%). In the 38 quickest of 64 cases that were repeated whole, r²SCAN+rVV10's values differed by a median 0.013 eV (1%). But three of those searches ended with another path or site, and had values up to fourfold, or 1.5 eV, apart. RPBE has no dispersion term, so can put a state that dispersion binds, as it does a large adsorbed molecule, far too high. The methods' agreement is therefore also counted without it. A value “on a cluster” is a hybrid's on the slab, corrected to the named method on a cluster that is cut from it, and so isn't independent of that hybrid's."}, {"for": ["hydroxylated α-Al₂O₃(0001), with 15.3 bridging OH per nm²"], "about": "Plane-wave PAW DFT on slabs in VASP 6.6.1, with no zero-point terms. A learned potential proposed the structures, r²SCAN+rVV10 converged them, and any other method is a single point on those. This sort of step missed our check against measurements. Against 4 measured apparent activation energies, of silanes with silica's OH and of water with Al–CH₃, with zero-point terms added, r²SCAN+rVV10 was off by 0.27 eV on average (31% of their mean size), and too low in 2. On the same structures the error was 0.26 eV (30%) in HSE06-D3(BJ), 0.28 eV (33%) in rev-vdW-DF2, 0.48 eV (56%) in RPBE. Of 5 differences over 0.3 eV between those cases, r²SCAN+rVV10 had the right sign in 3, and was off by 0.45 eV (55%) on average. One reference was measured in supercritical CO₂, and one is our slope through two measured rates. No barrier of a metal precursor, or on a nitride, was checked. As a rough test of energies, one molecule's ligand exchanges in r²SCAN+rVV10 released this share of a whole cycle's measured heat, which includes the film's condensation: 72% for Al₂O₃. These checks, and any counts of repeated searches, are from calculations in our DFT code, another code. On our DFT code's structures for 81 cases, VASP's barriers and energies differed from that code's by a mean 0.016 eV in r²SCAN+rVV10 (1.4% of their mean size), by 0.009 eV or less in HSE06-D3(BJ) and RPBE (under 1%), and by 0.031 eV in rev-vdW-DF2 (3%). In the 38 quickest of 64 cases that were repeated whole, r²SCAN+rVV10's values differed by a median 0.013 eV (1%). But three of those searches ended with another path or site, and had values up to fourfold, or 1.5 eV, apart. RPBE has no dispersion term, so can put a state that dispersion binds, as it does a large adsorbed molecule, far too high. The methods' agreement is therefore also counted without it."}, {"for": ["β-Si₃N₄(0001) with 6.0 NH₂ and 6.0 NH per nm²"], "about": "Plane-wave PAW DFT on slabs in VASP 6.6.1, with no zero-point terms. A learned potential proposed the structures, r²SCAN+rVV10 converged them, and any other method is a single point on those. This sort of step missed our check against measurements. Against 4 measured apparent activation energies, of silanes with silica's OH and of water with Al–CH₃, with zero-point terms added, r²SCAN+rVV10 was off by 0.27 eV on average (31% of their mean size), and too low in 2. On the same structures the error was 0.26 eV (30%) in HSE06-D3(BJ), 0.28 eV (33%) in rev-vdW-DF2, 0.48 eV (56%) in RPBE. Of 5 differences over 0.3 eV between those cases, r²SCAN+rVV10 had the right sign in 3, and was off by 0.45 eV (55%) on average. One reference was measured in supercritical CO₂, and one is our slope through two measured rates. No barrier of a metal precursor, or on a nitride, was checked. As a rough test of energies, one molecule's ligand exchanges in r²SCAN+rVV10 released this share of a whole cycle's measured heat, which includes the film's condensation: 72% for Al₂O₃. These checks, and any counts of repeated searches, are from calculations in our DFT code, another code. On our DFT code's structures for 81 cases, VASP's barriers and energies differed from that code's by a mean 0.016 eV in r²SCAN+rVV10 (1.4% of their mean size), by 0.009 eV or less in HSE06-D3(BJ) and RPBE (under 1%), and by 0.031 eV in rev-vdW-DF2 (3%). In the 38 quickest of 64 cases that were repeated whole, r²SCAN+rVV10's values differed by a median 0.013 eV (1%). But three of those searches ended with another path or site, and had values up to fourfold, or 1.5 eV, apart. RPBE has no dispersion term, so can put a state that dispersion binds, as it does a large adsorbed molecule, far too high. The methods' agreement is therefore also counted without it. A value “on a cluster” is a hybrid's on the slab, corrected to the named method on a cluster that is cut from it, and so isn't independent of that hybrid's."}], "members": [{"member": "Si(100)-(2×1), with one H on each dimer atom", "r²SCAN+rVV10": -0.53, "HSE06-D3(BJ)": -0.62, "rev-vdW-DF2": -0.56, "RPBE": 0.37, "ωB97M-V on a cluster": -0.6}, {"member": "hydroxylated α-Al₂O₃(0001), with 15.3 bridging OH per nm²", "r²SCAN+rVV10": -1.04, "HSE06-D3(BJ)": -1.05, "rev-vdW-DF2": -0.92, "RPBE": 0.4}, {"member": "β-Si₃N₄(0001) with 6.0 NH₂ and 6.0 NH per nm²", "r²SCAN+rVV10": -0.78, "HSE06-D3(BJ)": -0.78, "rev-vdW-DF2": -0.68, "RPBE": 0.41, "ωB97M-V on a cluster": -0.77}], "agreement": {"margin": 0.03, "all methods but RPBE and ωB97M-V on a cluster": {"on_each_member's_sign": {"agree": 3, "disagree": 0}, "on_each_pair's_order": {"agree": 3, "disagree": 0}}, "all methods": {"on_each_member's_sign": {"agree": 0, "disagree": 3}, "on_each_pair's_order": {"agree": 0, "disagree": 1, "too_close_to_tell": 2}}, "HSE06-D3(BJ) against r²SCAN+rVV10": {"on_each_member's_sign": {"agree": 3, "disagree": 0}, "on_each_pair's_order": {"agree": 3, "disagree": 0}, "mean_difference": -0.0333, "mean_absolute_difference_as_percent_of_the_mean_size": 4.3, "mean_absolute_difference_in_changes_between_members_as_percent_of_their_mean_size": 17.6}, "rev-vdW-DF2 against r²SCAN+rVV10": {"on_each_member's_sign": {"agree": 3, "disagree": 0}, "on_each_pair's_order": {"agree": 3, "disagree": 0}, "mean_difference": 0.0633, "mean_absolute_difference_as_percent_of_the_mean_size": 10.6, "mean_absolute_difference_in_changes_between_members_as_percent_of_their_mean_size": 29.4}, "RPBE against r²SCAN+rVV10": {"on_each_member's_sign": {"agree": 0, "disagree": 3}, "on_each_pair's_order": {"agree": 0, "disagree": 1, "too_close_to_tell": 2}, "mean_difference": 1.18, "mean_absolute_difference_as_percent_of_the_mean_size": 150.2, "mean_absolute_difference_in_changes_between_members_as_percent_of_their_mean_size": 105.9}, "ωB97M-V on a cluster against r²SCAN+rVV10": {"on_each_member's_sign": {"agree": 2, "disagree": 0}, "on_each_pair's_order": {"agree": 1, "disagree": 0}, "mean_difference": -0.03, "mean_absolute_difference_as_percent_of_the_mean_size": 6.1, "mean_absolute_difference_in_changes_between_members_as_percent_of_their_mean_size": 32.0}}}, {"quantity": "the reaction energy, in eV", "methods_and_checks": [{"for": ["Si(100)-(2×1), with one H on each dimer atom"], "about": "Plane-wave PAW DFT on slabs in VASP 6.6.1, with no zero-point terms. A learned potential proposed the structures, r²SCAN+rVV10 converged them, and any other method is a single point on those. This sort of step hasn't been checked against measurements. Where 17 of our saddles' energies from the gas were set against experiments, mostly for small molecules on silicon and metals, r²SCAN+rVV10 was off by 0.38 eV on average (70% of their mean size), and too low in 16. On the same structures the error was 0.30 eV (55%) in rev-vdW-DF2, 0.28 eV (51%) in RPBE. These checks, and any counts of repeated searches, are from calculations in our DFT code, another code. On our DFT code's structures for 81 cases, VASP's barriers and energies differed from that code's by a mean 0.016 eV in r²SCAN+rVV10 (1.4% of their mean size), by 0.009 eV or less in HSE06-D3(BJ) and RPBE (under 1%), and by 0.031 eV in rev-vdW-DF2 (3%). In the 38 quickest of 64 cases that were repeated whole, r²SCAN+rVV10's values differed by a median 0.013 eV (1%). But three of those searches ended with another path or site, and had values up to fourfold, or 1.5 eV, apart. RPBE has no dispersion term, so can put a state that dispersion binds, as it does a large adsorbed molecule, far too high. The methods' agreement is therefore also counted without it. A value “on a cluster” is a hybrid's on the slab, corrected to the named method on a cluster that is cut from it, and so isn't independent of that hybrid's."}, {"for": ["hydroxylated α-Al₂O₃(0001), with 15.3 bridging OH per nm²"], "about": "Plane-wave PAW DFT on slabs in VASP 6.6.1, with no zero-point terms. A learned potential proposed the structures, r²SCAN+rVV10 converged them, and any other method is a single point on those. This sort of step missed our check against measurements. Against 4 measured apparent activation energies, of silanes with silica's OH and of water with Al–CH₃, with zero-point terms added, r²SCAN+rVV10 was off by 0.27 eV on average (31% of their mean size), and too low in 2. On the same structures the error was 0.26 eV (30%) in HSE06-D3(BJ), 0.28 eV (33%) in rev-vdW-DF2, 0.48 eV (56%) in RPBE. Of 5 differences over 0.3 eV between those cases, r²SCAN+rVV10 had the right sign in 3, and was off by 0.45 eV (55%) on average. One reference was measured in supercritical CO₂, and one is our slope through two measured rates. No barrier of a metal precursor, or on a nitride, was checked. As a rough test of energies, one molecule's ligand exchanges in r²SCAN+rVV10 released this share of a whole cycle's measured heat, which includes the film's condensation: 72% for Al₂O₃. These checks, and any counts of repeated searches, are from calculations in our DFT code, another code. On our DFT code's structures for 81 cases, VASP's barriers and energies differed from that code's by a mean 0.016 eV in r²SCAN+rVV10 (1.4% of their mean size), by 0.009 eV or less in HSE06-D3(BJ) and RPBE (under 1%), and by 0.031 eV in rev-vdW-DF2 (3%). In the 38 quickest of 64 cases that were repeated whole, r²SCAN+rVV10's values differed by a median 0.013 eV (1%). But three of those searches ended with another path or site, and had values up to fourfold, or 1.5 eV, apart. RPBE has no dispersion term, so can put a state that dispersion binds, as it does a large adsorbed molecule, far too high. The methods' agreement is therefore also counted without it."}, {"for": ["β-Si₃N₄(0001) with 6.0 NH₂ and 6.0 NH per nm²"], "about": "Plane-wave PAW DFT on slabs in VASP 6.6.1, with no zero-point terms. A learned potential proposed the structures, r²SCAN+rVV10 converged them, and any other method is a single point on those. This sort of step missed our check against measurements. Against 4 measured apparent activation energies, of silanes with silica's OH and of water with Al–CH₃, with zero-point terms added, r²SCAN+rVV10 was off by 0.27 eV on average (31% of their mean size), and too low in 2. On the same structures the error was 0.26 eV (30%) in HSE06-D3(BJ), 0.28 eV (33%) in rev-vdW-DF2, 0.48 eV (56%) in RPBE. Of 5 differences over 0.3 eV between those cases, r²SCAN+rVV10 had the right sign in 3, and was off by 0.45 eV (55%) on average. One reference was measured in supercritical CO₂, and one is our slope through two measured rates. No barrier of a metal precursor, or on a nitride, was checked. As a rough test of energies, one molecule's ligand exchanges in r²SCAN+rVV10 released this share of a whole cycle's measured heat, which includes the film's condensation: 72% for Al₂O₃. These checks, and any counts of repeated searches, are from calculations in our DFT code, another code. On our DFT code's structures for 81 cases, VASP's barriers and energies differed from that code's by a mean 0.016 eV in r²SCAN+rVV10 (1.4% of their mean size), by 0.009 eV or less in HSE06-D3(BJ) and RPBE (under 1%), and by 0.031 eV in rev-vdW-DF2 (3%). In the 38 quickest of 64 cases that were repeated whole, r²SCAN+rVV10's values differed by a median 0.013 eV (1%). But three of those searches ended with another path or site, and had values up to fourfold, or 1.5 eV, apart. RPBE has no dispersion term, so can put a state that dispersion binds, as it does a large adsorbed molecule, far too high. The methods' agreement is therefore also counted without it. A value “on a cluster” is a hybrid's on the slab, corrected to the named method on a cluster that is cut from it, and so isn't independent of that hybrid's."}], "members": [{"member": "Si(100)-(2×1), with one H on each dimer atom", "r²SCAN+rVV10": 1.0, "HSE06-D3(BJ)": 0.82, "rev-vdW-DF2": 0.88, "RPBE": 1.27}, {"member": "hydroxylated α-Al₂O₃(0001), with 15.3 bridging OH per nm²", "r²SCAN+rVV10": -0.23, "HSE06-D3(BJ)": -0.29, "rev-vdW-DF2": -0.19, "RPBE": 0.55}, {"member": "β-Si₃N₄(0001) with 6.0 NH₂ and 6.0 NH per nm²", "r²SCAN+rVV10": -0.04, "HSE06-D3(BJ)": -0.12, "rev-vdW-DF2": 0.0, "RPBE": 0.63}], "agreement": {"margin": 0.03, "all methods but RPBE": {"on_each_member's_sign": {"agree": 2, "disagree": 0, "too_close_to_tell": 1}, "on_each_pair's_order": {"agree": 3, "disagree": 0}}, "all methods": {"on_each_member's_sign": {"agree": 1, "disagree": 2}, "on_each_pair's_order": {"agree": 3, "disagree": 0}}, "HSE06-D3(BJ) against r²SCAN+rVV10": {"on_each_member's_sign": {"agree": 3, "disagree": 0}, "on_each_pair's_order": {"agree": 3, "disagree": 0}, "mean_difference": -0.107, "mean_absolute_difference_as_percent_of_the_mean_size": 25.2, "mean_absolute_difference_in_changes_between_members_as_percent_of_their_mean_size": 9.8}, "rev-vdW-DF2 against r²SCAN+rVV10": {"on_each_member's_sign": {"agree": 2, "disagree": 0, "too_close_to_tell": 1}, "on_each_pair's_order": {"agree": 3, "disagree": 0}, "mean_difference": -0.0133, "mean_absolute_difference_as_percent_of_the_mean_size": 15.7, "mean_absolute_difference_in_changes_between_members_as_percent_of_their_mean_size": 13.0}, "RPBE against r²SCAN+rVV10": {"on_each_member's_sign": {"agree": 1, "disagree": 2}, "on_each_pair's_order": {"agree": 3, "disagree": 0}, "mean_difference": 0.573, "mean_absolute_difference_as_percent_of_the_mean_size": 135.4, "mean_absolute_difference_in_changes_between_members_as_percent_of_their_mean_size": 41.5}}}]}